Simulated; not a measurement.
{"formula": "Ti4Ta4Nb3", "space_group": "C2/m", "property": "relaxed structure and formation energy", "method": {"name": "r²SCAN", "program": "dft", "known_error": "On alloys and other crystals with few anions or none in our tests, it missed measured formation enthalpies by 0.05 eV per atom and volumes by 1.5% on average. Its competing phases and elements may have used any of our builds. Put on one zero, their energies agreed within 0.13 meV per atom in nine of ten, but about one magnetic run in fifty ended in another state."}, "notes": ["A learned potential took the relaxation's first steps, and DFT finished it. No distortion of lower symmetry was looked for, except any that an order of spins or orbitals brings, so the crystal may be unstable against one.", "The values with spin–orbit coupling rest on a further run, with no atom moved and the spins started along c. All the others leave it out.", "The hull is built from a list of measured and predicted phases of these elements, in the same method. Most of those were relaxed by a learned potential and then loosely by DFT, which in a few left the potential's cell as it was.", "In our tests the cohesive energies of 22 transition metals missed by 0.4 eV per atom on average, and a compound carries its elements' errors in proportion.", "The states at the Fermi level are averaged over about 0.1 eV.", "A label such as Ti1 counts that element's sites, in the structure's order.", "The formation energy is relative to ω-Ti (lower in r²SCAN than its usual form), bcc Ta and bcc Nb.", "Our list of phases has no other structure of this formula, so none was compared."], "caution": "Some of these results are doubtful; see the notes after them.", "structure": {"cell": {"a": 29.372, "b": 4.644, "c": 2.864, "beta": 93.01}, "sites": [["Ti", "4i", 0.182, 0, 0.4377], ["Ti", "4i", 0.4537, 0, 0.655], ["Ta", "4i", 0.0902, 0, 0.765], ["Ta", "4i", 0.2732, 0, 0.1605], ["Nb", "2a", 0, 0, 0], ["Nb", "4i", 0.3639, 0, 0.9155]], "relaxed_in": "r²SCAN", "before_relaxation": {"source": "a calculated one from the Alexandria database", "space_group": "C2/m", "cell": {"a": 29.568, "b": 4.663, "c": 2.847, "beta": 92.96}, "sites": [["Ti", "4i", 0.1818, 0, 0.4358], ["Ti", "4i", 0.4541, 0, 0.6671], ["Ta", "4i", 0.0902, 0, 0.7609], ["Ta", "4i", 0.2732, 0, 0.161], ["Nb", "2a", 0, 0, 0], ["Nb", "4i", 0.3638, 0, 0.922]]}}, "values": {"formation_energy_eV_per_atom": 0.039, "energy_above_hull_meV_per_atom": 43, "cohesive_energy_eV_per_atom": 6.31, "band_gap_eV": 0.0, "states_at_fermi_level_per_eV_per_atom": 1.25, "unenhanced_sommerfeld_coefficient_mJ_per_K2_per_mol_of_atoms": 2.95, "density_g_per_cm3": 10.17, "volume_Å3_per_atom": 17.73, "magnetic_order": "antiferromagnetic", "kind_of_order_is_decided_in_this_method": true, "net_moment_μB_per_formula_unit": 0.0, "formation_energy_with_spin_orbit_eV_per_atom": 0.036, "band_gap_with_spin_orbit_eV": 0.0, "states_at_fermi_level_with_spin_orbit_per_eV_per_atom": 1.26, "dimensions_of_bonding": 3, "is_polar": false, "nearest_neighbours_Å": {"Ta–Nb": 2.77, "Ti–Nb": 2.78, "Ti–Ta": 2.83}, "neighbours": {"Ti1": "8 Ta at 2.83 to 3.30 Å, 4 Nb (2 at 2.84 and 2 at 3.30 Å) and 2 Ti at 2.86 Å", "Ti2": "6 Nb (3 at 2.78 to 2.84 and 3 at 3.29 to 3.32 Å), 4 Ti (2 at 2.86, 1 at 2.91 and 1 at 3.28 Å) and 4 Ta (2 at 2.89 and 2 at 3.17 Å)", "Ta1": "6 Nb (3 at 2.77 to 2.81 and 3 at 3.35 to 3.36 Å), 2 Ta at 2.86 Å and 6 Ti at 2.89 to 3.23 Å", "Ta2": "2 Nb at 2.79 and 3.34 Å, 6 Ta (2 at 2.82, 2 at 2.86 and 2 at 3.36 Å) and 6 Ti at 2.83 to 3.30 Å", "Nb1": "4 Ta (2 at 2.77 and 2 at 3.35 Å), 8 Ti (4 at 2.84 and 4 at 3.32 Å) and 2 Nb at 2.86 Å", "Nb2": "6 Ti (3 at 2.78 to 2.84 and 3 at 3.29 to 3.30 Å), 6 Ta (3 at 2.79 to 2.81 and 3 at 3.34 to 3.36 Å) and 2 Nb at 2.86 Å"}, "lowest_mixture_of_other_formulas": [{"formula": "Ta2Nb3", "space_group": "C2/m", "share_of_atoms": 0.455, "formation_energy_eV_per_atom": -0.005, "structure_is_by_analogy": true}, {"formula": "Ti", "share_of_atoms": 0.364}, {"formula": "Ta", "space_group": "P-42_1m", "share_of_atoms": 0.182, "formation_energy_eV_per_atom": -0.01, "lies_below_the_elements_reference": true, "structure_is_from": "the Materials Project"}], "energy_above_that_mixture_meV_per_atom": 43}, "notes_on_the_results": {"notes": ["The relaxed crystal is itself among the listed phases, one from Alexandria.", "DFT often gives a metal weak moments that the real one lacks, so this one's may not be real."]}, "run_times": {"relaxation_and_ground_state": ["The learned potential PET-MAD, first guess at the structure, which DFT may not use (11 atoms): 13 s on 4 vCPUs (AMD EPYC).", "r²SCAN single point, 5 runs (11 atoms): from 12 s (168 k-points, light settings) to 21 s (50 k-points, spin-polarised) on 4 vCPUs (AMD EPYC), summing to 84 s.", "r²SCAN single point, 16 runs: from 12 s (11 atoms, 168 k-points, spin-polarised, light settings) to 82 s (22 atoms, 288 k-points, spin-polarised) on 16 vCPUs (AMD EPYC), summing to 6.3 min.", "r²SCAN relaxation, 7 runs: from 32 s (11 atoms, 480 k-points, 5 steps) to 78 s (22 atoms, 100 k-points, spin-polarised, 6 steps) on 16 vCPUs (AMD EPYC), summing to 5.5 min.", "r²SCAN single point with band energies (22 atoms, 288 k-points, bands at 180 k-points, spin-polarised): 2.6 min on 16 vCPUs (AMD EPYC).", "r²SCAN single point with density of states (22 atoms, 49 k-points, 392-point k-mesh for the density of states, spin-polarised): 52 s on 16 vCPUs (AMD EPYC).", "r²SCAN+SOC single point with density of states (22 atoms, 49 k-points, 392-point k-mesh for the density of states): 2.4 min on 16 vCPUs (AMD EPYC).", "Together these used 4.8 vCPU-hours."]}}